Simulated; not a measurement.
{"fragment": "Hf(cyclo[CCHCHCHCH])Cp", "formula": "HfC10H9", "abbreviations": {"Cp": "cyclopentadienyl, C5H5"}, "face": "HfSi(210)", "about": "Part of a network of reactions for the thermal atomic layer deposition of HfSi on itself. The slab was cut from the crystal at rev-vdW-DF2's lattice (a = 6.878, b = 3.778, c = 5.234 Å), and is 6.0 Å thick, with its lowest 42% of atoms held and Si outermost. In rev-vdW-DF2 it had the lowest surface energy of 39 endings of 9 low-index faces that aren't polar, each in its smallest cell, at chemical potentials midway between those of the film's equilibria with its two neighbouring solids. In rev-vdW-DF2's tests of this slab with Cl, CO and an adatom, a finer k-mesh than the energies' moved an energy of adsorption by up to 0.004 eV (0.2%), a wider cell (where the site was the same) by 0.009 eV (0.5%), and more held layers by 0.07 eV (4.1%), where the percentages are of those energies' mean size.", "method": "Plane-wave PAW DFT. rev-vdW-DF2 made the structures and vibrations, from starts that learned potentials proposed, and r²SCAN+rVV10, optB88-vdW and RPBE are single points on those structures. optB88-vdW is close kin to rev-vdW-DF2, so their agreement shows little, and RPBE has no dispersion, so it binds large fragments too weakly. A star marks what is adsorbed. Each fragment is alone in its cell on a clean face, where a film that grows is crowded and rough. Energies are electronic, with no zero-point energy unless they say so. The slab is Hf48Si48, with its lowest 40 atoms held, in a cell of 2.14 nm² by 25 Å, with a dipole correction. Its k-mesh is 2×2 shifted for structures and 2×2 shifted for energies, which are extrapolated from a Gaussian smearing of 0.2 eV. Each energy had a search for lower electronic states. rev-vdW-DF2's also tested for a magnet, and the other methods have spin only where it found one. Free molecules and solids were relaxed in rev-vdW-DF2 too, in cells and meshes of their own, and each method has one cutoff for them and the slab. Atoms count as bonded within 1.22 times the sum of their covalent radii plus 0.1 Å, and hollows of different stacking aren't told apart. Wavenumbers are with the slab held still, so by the reduced mass the stretch of a bond to one of its atoms is too low, by up to about half where that atom is much the lighter.", "search": "The learned potential PET-MAD relaxed 112 starts, which were made by docking it at random sites. It then tried 96 changes to the lowest. Another learned potential relaxed 144 more starts. DFT relaxed 4 of the proposed structures.", "known_errors": ["Against 9 binding energies of H, O and small molecules on Ru, Rh and Ir, derived from measurements, the mean absolute error was 0.33 eV (29% of the mean size) in rev-vdW-DF2, 0.49 (43%) in r²SCAN+rVV10, 0.33 (29%) in optB88-vdW and 0.29 (25%) in RPBE. In rev-vdW-DF2, all of them were too strong. RPBE's error is mostly that of NH₃ and two alkanes, which it binds too weakly or not at all. In rev-vdW-DF2, 7 differences between them of over 0.2 eV (0.61 on average) were 25% off, and 100% had the right sign. So rev-vdW-DF2 missed our pass mark (0.2 eV and 25%, with differences under 50% off and 85% right in sign). Trends between faces are barely tested. No measured case had a halogen, a precursor or a large ligand, or was on Mo or a compound.", "In all 26 whole reactions that were checked against tabulated enthalpies (of metal halides, carbonyls and RuO₄), all four methods put the way from the gaseous precursor to the film too far uphill, by a mean 1.6 to 1.9 eV a molecule (47% to 57% of the mean size). Their spread doesn't show this error, and how it's shared among the steps is unknown.", "A random 75 early fragments were searched again, about three times as hard and from another seed. In rev-vdW-DF2 that found a state over 0.1 eV lower (3% of a mean formation energy) in 6 of them, by at most 0.8 eV. The larger ones among them had had about 50 to 65 starts on PET-MAD, where later ones have 112."], "first_starts_that_became_something_else_on_PET-MAD": {"Hf([CH]1[CH][CH][C]([CH]2[CH][CH][CH][CH]2)[CH]1)*": 7}, "formation_energy_eV": {"reaction": "Hf(solid) + 10 CH4(g) → Hf(cyclo[CCHCHCHCH])(Cp)* + 15.5 H2(g)", "rev-vdW-DF2": 8.74, "r²SCAN+rVV10": 9.98, "optB88-vdW": 8.78, "RPBE": 11.89, "range": "3.15 eV, 32% of their mean size (1.24 eV without RPBE)", "signs": "agree"}, "in_rev-vdW-DF2": {"bonded": "Hf to 3 Hf and 2 Si; C to 1 Hf (×3); H to 1 Hf; C to 2 Hf and 1 Si", "bonds_to_the_slab_Å": {"Hf1–Si(s)": [2.67, 2.82], "Hf1–Hf(s)": [3.29, 3.53, 3.58], "C6–Hf(s)": [2.65], "H7–Hf(s)": [2.21], "C12–Si(s)": [1.92], "C12–Hf(s)": [2.55, 2.71], "C13–Hf(s)": [2.84], "C19–Hf(s)": [2.52]}, "own_bonds_Å": {"Hf1–C2": 2.56, "Hf1–C4": 2.51, "C2–C4": 1.41, "Hf1–C6": 2.47, "C4–C6": 1.44, "Hf1–C8": 2.52, "C6–C8": 1.44, "Hf1–C10": 2.58, "C2–C10": 1.43, "C8–C10": 1.41, "Hf1–C12": 2.79, "Hf1–C13": 2.63, "C12–C13": 1.45, "Hf1–C15": 2.48, "C13–C15": 1.42, "Hf1–C17": 2.45, "C15–C17": 1.42, "Hf1–C19": 2.53, "C12–C19": 1.47, "C17–C19": 1.43}, "bader_charge_e": -0.57, "bader_charges_e": {"Hf1": 1.58, "C2": -0.13, "C4": -0.17, "C6": -0.31, "C8": -0.14, "C10": -0.12, "C12": -0.89, "C13": -0.21, "C15": -0.15, "C17": -0.14, "C19": -0.33}, "work_function_eV": {"clean": 4.4, "with_it": 3.66}, "d_band_centre_of_the_bonded_atoms_when_clean_eV": 1.4, "largest_move_of_a_slab_atom_Å": 0.25, "wavenumbers_cm-1": "50 62 83 105 113 118 157 193 214 227 247 257 269 282 302 539 555 583 593 748 762 769 790 803 808 819 821 834 851 865 899 909 950 969 1022 1036 1042 1049 1061 1084 1116 1133 1209 1255 1312 1321 1371 1375 1390 1402 1426 2748 2938 3046 3123 3131 3138 3146 3153 3163", "poses_and_their_eV_above_it_on_the_structures_mesh": [["Hf to 3 Hf and 2 Si; C to 1 Hf (×3); H to 1 Hf; C to 2 Hf and 1 Si", 0.0], ["Hf to 3 Hf and 2 Si; C to 1 Hf (×6)", 0.24], ["Hf to 1 Hf and 2 Si; C to 1 Hf (×2); H to 1 Hf", 0.24], ["Hf to 3 Hf and 1 Si; C to 1 Hf (×2); H to 1 Hf", 0.46]], "structure_Å": "Hf1 0.00 0.00 1.72; C2 1.41 0.70 3.75; H3 1.19 1.61 4.29; C4 2.26 0.61 2.63; H5 2.85 1.43 2.20; C6 2.30 -0.76 2.20; H7 3.21 -1.19 1.71; C8 1.47 -1.51 3.10; H9 1.32 -2.59 3.07; C10 0.94 -0.61 4.05; H11 0.26 -0.88 4.86; C12 -2.58 0.94 1.24; C13 -2.60 -0.32 1.95; H14 -3.20 -1.19 1.67; C15 -1.98 -0.16 3.22; H16 -1.97 -0.91 4.00; C17 -1.47 1.16 3.30; H18 -1.05 1.63 4.17; C19 -1.73 1.82 2.05; H20 -1.68 2.92 1.94; Si(s) 0.18 0.04 -0.94; Hf(s) -2.38 -0.78 -0.84; Hf(s) -1.13 2.29 -0.36; Hf(s) 2.51 -1.30 -0.39; Si(s) -0.07 -2.27 0.06; Si(s) -3.92 1.41 -0.06"}, "run_times": ["a search for a fragment's poses with the learned potential PET-MAD (116 atoms): 1,403 s on 16 vCPUs (Intel Xeon).", "relaxations with a learned potential, and not DFT (116 atoms): 37 s on one shared H100.", "rev-vdW-DF2 relaxation of a slab, 5 runs (96 to 116 atoms): 89 to 3,662 s each on 16 vCPUs (AMD EPYC, Intel Xeon).", "rev-vdW-DF2 single point on a slab, with a search for lower electronic states, 3 runs (96 to 116 atoms): 130 to 405 s each on 16 vCPUs (AMD EPYC, Intel Xeon).", "r²SCAN+rVV10 single point on a slab, with a search for lower electronic states, 2 runs (96 to 116 atoms): 327 to 344 s each on 16 vCPUs (AMD EPYC, Intel Xeon).", "optB88-vdW single point on a slab, with a search for lower electronic states, 2 runs (96 to 116 atoms): 111 to 138 s each on 16 vCPUs (AMD EPYC, Intel Xeon).", "RPBE single point on a slab, with a search for lower electronic states, 2 runs (96 to 116 atoms): 66 to 77 s each on 16 vCPUs (AMD EPYC).", "rev-vdW-DF2 force constants of an adsorbate by finite differences in the DFT code, 4 runs (116 atoms): 1,663 to 2,578 s each on 16 vCPUs (AMD EPYC, Intel Xeon)."]}